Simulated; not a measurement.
{"formula": "C18H10ClN3O3", "space_group": "P-1", "property": "spin–orbit splittings at the band edges", "method": {"name": "r²SCAN with spin–orbit coupling", "program": "dft", "known_error": "In our tests on 11 semiconductors with no atom heavier than tellurium, r²SCAN's split-off energies were typically 5% under the measured ones (in Carrier and Wei, arXiv:cond-mat/0403409), while its gaps are usually too narrow, and its spin splittings have had only one test against measurement (Sakano et al., arXiv:1205.3005)."}, "notes": ["The bands, and so the gap, were made self-consistent with spin–orbit coupling, with no atom moved.", "The crystal has an inversion, which with time reversal keeps every level twofold, so no band's spins are split.", "Coordinates of k are in the reciprocal axes of the conventional cell.", "The remaining notes are on the crystal's structure and ground state.", "In a crystal of molecules, the gap in r²SCAN+rVV10 was typically 35 to 45% narrower than by G₀W₀ in our tests."], "structure": {"cell": {"a": 7.391, "b": 8.433, "c": 12.601, "alpha": 72.03, "beta": 87.98, "gamma": 82.68}, "sites": [["C", "2i", 0.0376, 0.0099, 0.3429], ["C", "2i", 0.1604, 0.98, 0.1263], ["C", "2i", 0.1906, 0.2556, 0.2715], ["C", "2i", 0.2077, 0.453, 0.5242], ["C", "2i", 0.2142, 0.072, 0.3031], ["C", "2i", 0.2146, 0.4492, 0.635], ["C", "2i", 0.2735, 0.5824, 0.4403], ["C", "2i", 0.2916, 0.5742, 0.6622], ["C", "2i", 0.3027, 0.0007, 0.2078], ["C", "2i", 0.335, 0.7235, 0.9432], ["C", "2i", 0.3497, 0.7069, 0.4679], ["C", "2i", 0.3511, 0.1594, 0.0229], ["C", "2i", 0.3606, 0.7019, 0.5791], ["C", "2i", 0.4086, 0.677, 0.0501], ["C", "2i", 0.4162, 0.8285, 0.851], ["C", "2i", 0.4273, 0.8465, 0.3808], ["C", "2i", 0.4239, 0.115, 0.1303], ["C", "2i", 0.4321, 0.2631, 0.9318], ["H", "2i", 0.1175, 0.0946, 0.9546], ["H", "2i", 0.148, 0.3559, 0.5027], ["H", "2i", 0.1573, 0.3503, 0.6992], ["H", "2i", 0.2649, 0.5862, 0.354], ["H", "2i", 0.2963, 0.5728, 0.7483], ["H", "2i", 0.3391, 0.5968, 0.1192], ["H", "2i", 0.3539, 0.8652, 0.769], ["H", "2i", 0.3769, 0.2943, 0.8485], ["H", "2i", 0.422, 0.7989, 0.5996], ["H", "2i", 0.4258, 0.1565, 0.6091], ["O", "2i", 0.0386, 0.8903, 0.1533], ["O", "2i", 0.3505, 0.0107, 0.3857], ["O", "2i", 0.3866, 0.8436, 0.2719], ["N", "2i", 0.1004, 0.0344, 0.6235], ["N", "2i", 0.1732, 0.4, 0.2465], ["N", "2i", 0.197, 0.0793, 0.0235], ["Cl", "2i", 0.134, 0.6485, 0.925]], "relaxed_in": "r²SCAN+rVV10", "starting_structure": "a measured one from the Crystallography Open Database"}, "values": {"r²SCAN_gap_without_the_coupling_eV": 2.83, "r²SCAN_gap_with_the_coupling_eV": 2.83, "valence_top_at": "zone-boundary point k = (0.5, 0, −0.5)", "conduction_bottom_at": "zone-boundary point k = (0.5, 0.5, 0.5)", "valence_spin_splitting_meV": 0, "valence_spin_splitting_coefficient_α_eV_Å": 0, "conduction_spin_splitting_meV": 0, "conduction_spin_splitting_coefficient_α_eV_Å": 0}, "ground_state": {"method": "r²SCAN+rVV10", "program": "dft", "energy_above_hull_meV_per_atom": 366, "magnetic_order": "none"}, "notes_on_the_results": {"notes": ["Without the coupling, neither edge is a threefold level that lies clear of the other bands, so no split-off energy is given."]}, "run_times": {"this_property": ["r²SCAN single point, 2 runs (70 atoms): 8 s (18 k-points) and 58 s (72 k-points) on 16 vCPUs.", "r²SCAN single point with band energies, 2 runs (70 atoms, 18 k-points): 23 s (bands at 30 k-points) and 28 s (bands at 96 k-points) on 16 vCPUs.", "r²SCAN+SOC single point with band energies (70 atoms, 18 k-points, with a search for the band edges over many further k-points): 55 s on 16 vCPUs (Intel Xeon).", "Together these used 46 vCPU-minutes."]}}